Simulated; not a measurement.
{"formula": "Bi3O4Br", "space_group": "Pnna", "property": "band gap", "method": {"name": "HSE06, without phonons or spin–orbit coupling, but for the values that name the coupling", "program": "dft", "known_error": "In our tests on 56 compounds of Tl, Pb or Bi, HSE06 without spin–orbit coupling missed the measured gap by 0.5 eV on average, and was usually too wide."}, "notes": ["The change that spin–orbit coupling makes to the gap is from HSE06 made self-consistent with it.", "HSE06's band edges weren't searched for again with the coupling, so its gap with that may really be narrower.", "In our tests on 16 gaps under 4 eV, HSE06 with the coupling was 0.2 eV narrower than measured on average, and it can be 1 eV narrower in an ionic crystal.", "Coordinates of k are in the reciprocal axes of the conventional cell."], "caution": "The crystal's structure or ground state is in some doubt; see the notes after the results.", "values": {"band_gap_eV": 3.59, "gap_type": "direct", "valence_top_at": "Γ", "conduction_bottom_at": "Γ", "least_direct_gap_eV": 3.59, "band_gap_with_spin_orbit_eV": 3.32, "least_direct_gap_with_spin_orbit_eV": 3.32}, "structure": {"cell": {"a": 5.755, "b": 19.218, "c": 5.743}, "sites": [["Bi", "4c", 0.25, 0, 0.2012], ["Bi", "8e", 0.1979, 0.1412, 0.7039], ["O", "8e", 0.0222, 0.59, 0.961], ["O", "8e", 0.0769, 0.0629, 0.9306], ["Br", "4d", 0.2203, 0.25, 0.25]], "relaxed_in": "r²SCAN", "starting_structure": "a measured one from the Crystallography Open Database"}, "ground_state": {"method": "r²SCAN", "program": "dft", "energy_above_hull_meV_per_atom": 4, "band_gap_eV": 2.99, "band_gap_with_spin_orbit_eV": 2.73, "magnetic_order": "none"}, "notes_on_the_results": {"notes": ["The valence bands are as high at the zone-boundary point k = (0, 0, 0.5), to within 0.01 eV.", "The remaining notes are on the crystal's structure and ground state.", "The ground state's band edges weren't searched for again with spin–orbit coupling, so its gap with that may be too wide."]}, "run_times": {"this_property": ["HSE06 single point with band energies (32 atoms, 18 k-points, bands at 6 k-points): 42 s on 32 vCPUs (AMD EPYC).", "HSE06 single point with band energies (32 atoms, 9 k-points, bands at 2 k-points): 25 s on 16 vCPUs (AMD EPYC).", "HSE06+SOC single point with band energies (32 atoms, 9 k-points, bands at 2 k-points): 1.8 min on 32 vCPUs (AMD EPYC).", "Together these used 87 vCPU-minutes."]}}